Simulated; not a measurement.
{"formula": "AgZn2InTe4", "space_group": "I-42m", "property": "Seebeck coefficient against doping and temperature", "of": {"carriers": "electrons"}, "method": {"name": "Boltzmann equation at a constant relaxation time, on r²SCAN's bands with spin–orbit coupling and without rVV10", "program": "The DFT code and BoltzTraP2 26.3.1", "known_error": "In our tests on 18 doped crystals with gaps under 1 eV in r²SCAN, it missed 76 measured coefficients by 24 μV/K in the median, and nine in ten by under 100."}, "notes": ["BoltzTraP2 interpolated the bands from 116 k-points that symmetry leaves distinct, and misses further points near the edges by about 1 meV.", "Each mass is that of one parabolic band with as many electrons and the same conductivity or Seebeck coefficient.", "The values without an axis are for grains of all orientations side by side.", "While one sign of carrier conducts, the coefficient depends on how the relaxation time changes with energy, and not on its length. The second set of values has scattering in proportion to the density of states, which in doped crystals missed measurements by more, nearly always falling short, and sometimes had the wrong sign.", "Doping only moves the Fermi level in the static crystal's bands, which is crude at 10²¹ per cm³. Phonon drag and polarons are left out, and whether the crystal can be so doped or so heated isn't calculated.", "The remaining notes are on the crystal's structure and ground state.", "r²SCAN+rVV10 puts Cu's and Ag's filled d levels too high, so such a compound's gap is typically 0.6 to 1.1 eV too narrow, and can close.", "With spin–orbit coupling a gap in r²SCAN+rVV10 is usually too narrow, so it needn't be nearer the real one than the gap without."], "caution": "Some of these results are doubtful; see the notes after them.", "values": {"net_doping_per_cm3": [1e+18, 1e+19, 1e+20, 1e+21], "seebeck_coefficient_microvolt_per_K": {"300 K": [-197, -65, -27, null], "600 K": [-288, -123, -63, null], "900 K": [-353, -180, -104, null]}, "seebeck_coefficient_with_scattering_by_density_of_states_microvolt_per_K": {"300 K": [-144, -28, 31, null], "600 K": [-224, -64, 32, null], "900 K": [-278, -102, 19, null]}, "seebeck_coefficient_by_axis_microvolt_per_K": {"a": {"300 K": [-197, -65, -29, null], "600 K": [-288, -123, -67, null], "900 K": [-354, -181, -110, null]}, "c": {"300 K": [-197, -65, -24, null], "600 K": [-288, -123, -54, null], "900 K": [-351, -177, -90, null]}}, "conductivity_over_relaxation_time_1e18_per_ohm_m_s": {"300 K": [0.27, 2.2, 12, null], "600 K": [0.24, 2.0, 11, null], "900 K": [0.2, 1.8, 9.8, null]}, "conductivity_over_relaxation_time_by_axis_1e18_per_ohm_m_s": {"a": {"300 K": [0.28, 2.3, 12, null], "600 K": [0.24, 2.1, 12, null], "900 K": [0.21, 1.8, 10, null]}, "c": {"300 K": [0.25, 2.1, 11, null], "600 K": [0.22, 1.9, 9.9, null], "900 K": [0.19, 1.7, 8.7, null]}}, "undoped_seebeck_coefficient_microvolt_per_K": {"600 K": -499, "900 K": -322}, "undoped_seebeck_coefficient_with_scattering_by_density_of_states_microvolt_per_K": {"600 K": -738, "900 K": -491}, "undoped_seebeck_coefficient_by_axis_microvolt_per_K": {"a": {"600 K": -502, "900 K": -328}, "c": {"600 K": -490, "900 K": -309}}, "undoped_conductivity_over_relaxation_time_1e18_per_ohm_m_s": {"600 K": 0.00054, "900 K": 0.017}, "undoped_conductivity_over_relaxation_time_by_axis_1e18_per_ohm_m_s": {"a": {"600 K": 0.00056, "900 K": 0.018}, "c": {"600 K": 0.00051, "900 K": 0.016}}, "undoped_carriers_of_each_sign_per_cm3": {"600 K": 1800000000000000.0, "900 K": 6.9e+16}, "fermi_level_above_the_conduction_band_bottom_eV": {"300 K": [0.02, 0.15, 0.49, null], "600 K": [-0.04, 0.13, 0.46, null], "900 K": [-0.12, 0.09, 0.4, null]}, "conductivity_mass_in_electron_masses": {"300 K": [0.1, 0.13, 0.24, null], "600 K": [0.12, 0.14, 0.26, null], "900 K": [0.14, 0.16, 0.29, null]}, "seebeck_mass_in_electron_masses": {"300 K": [0.094, 0.1, 0.2, null], "600 K": [0.1, 0.11, 0.23, null], "900 K": [0.11, 0.12, 0.27, null]}, "highest_power_factor_over_relaxation_time_1e10_W_per_m_K2_s": {"300 K": 1.2, "600 K": 5.8, "900 K": 17}, "doping_at_that_power_factor_per_cm3": {"300 K": 2e+18, "600 K": 1e+20, "900 K": 2e+20}, "seebeck_coefficient_at_that_power_factor_microvolt_per_K": {"300 K": -138, "600 K": -67, "900 K": -107}, "with_a_coefficient_of_at_least_100_microvolt_per_K": {"highest_power_factor_over_relaxation_time_1e10_W_per_m_K2_s": {"600 K": 3.1}, "doping_at_that_power_factor_per_cm3": {"600 K": 8e+18}, "seebeck_coefficient_at_that_power_factor_microvolt_per_K": {"600 K": -134}}, "gap_of_these_bands_eV": 0.87}, "structure": {"cell": {"a": 6.259, "c": 12.526}, "sites": [["Ag", "2a", 0, 0, 0], ["Zn", "4d", 0, 0.5, 0.25], ["In", "2b", 0, 0, 0.5], ["Te", "8i", 0.2472, 0.2472, 0.1335]], "relaxed_in": "r²SCAN+rVV10", "starting_structure": "a calculated one from the Materials Project"}, "ground_state": {"method": "r²SCAN+rVV10", "program": "dft", "energy_above_hull_meV_per_atom": 10, "magnetic_order": "none"}, "notes_on_the_results": {"notes": ["The bands have a gap of 0.87 eV, against a gap of 1.11 eV without spin–orbit coupling.", "Within 0.3 eV of their bottom, the conduction bands have minima at Γ (one valley).", "The undoped values hang on the gap, and the coefficient above all on the assumption that electrons and holes have the same relaxation time. At 600 and 900 K they hold only for a perfect crystal, since a real one's defects can outnumber so few carriers. At 300 K the gap is too wide for the sums to give them.", "A null Seebeck coefficient at one doping is where the Fermi level would lie over 0.5 eV beyond the gap, which wasn't calculated.", "The highest power factor is sought among the dopings of 10¹⁷ to 10²¹ per cm³ that give the coefficient the carriers' own sign, and leave the Fermi level within 0.5 eV of the gap. At 600 and 900 K it is still rising at one of those limits. At 600 K its coefficient is under 100 μV/K in size, so the carriers' own conduction of heat would leave a poor thermoelectric."]}, "run_times": {"this_property": ["r²SCAN single point, 2 runs (8 atoms): 7 s (36 k-points) and 28 s (147 k-points) on 4 vCPUs.", "r²SCAN single point with band energies, 2 runs (8 atoms, 36 k-points): 11 s (bands at 10 k-points) and 14 s (bands at 39 k-points) on 4 vCPUs (Intel Xeon 6975P-C).", "r²SCAN+SOC single point with band energies, 4 runs (8 atoms, 36 k-points): from 15 s (bands at 20 k-points) to 49 s (bands at 64 k-points) on 16 vCPUs (AMD EPYC), summing to 1.7 min.", "BoltzTraP2, band interpolation and Boltzmann transport (8 atoms, 10 bands, 116 irreducible k-points): 10 s on 4 vCPUs (AMD EPYC).", "BoltzTraP2, band interpolation and search for valleys (8 atoms, 10 bands, 116 irreducible k-points): 9 s on 4 vCPUs (AMD EPYC).", "Together these used 33 vCPU-minutes."]}}